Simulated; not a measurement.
{"formula": "Y3Rh2Ga3", "space_group": "Cmcm", "property": "optical response and colour of a metal", "method": {"name": "r²SCAN", "program": "dft", "known_error": "In our tests on 21 metals, its reflectance near 633 nm missed the measured one by 4 percentage points in the median, but by 19 to 28 in copper, TiN and AuAl₂, and in an earlier test by 38 in VN."}, "notes": ["The spectrum is that of independent particles, without local fields or spin–orbit coupling. The free electrons' damping isn't calculated, but taken as 0.1 eV. The transitions between bands are smeared by 0.1 eV, and their lifetimes, which would smooth peaks and dips, are left out.", "A reflectance is a flat surface's at normal incidence, and the colour is that of its mirror reflection in daylight. They and ε are means over polarisations. The film is free-standing and has that mean ε, and the sunlight is AM1.5G. The sphere is far smaller than the wavelength, and a value for a range is a mean over photon energy.", "The lowest plasmon is taken as the first energy at which ε₁ rises through zero with an ε₂ under 2, or under 5 if that zero is sharp. The strongest peak of energy loss can lie far higher. Over 8 eV ε₁ often grazes zero, so the plasmon can be many eV wide, and another zero could have counted. Its energy hasn't been tested against measurement."], "structure": {"cell": {"a": 4.253, "b": 10.778, "c": 14.236}, "sites": [["Y", "4c", 0, 0.143, 0.25], ["Y", "8f", 0, 0.4167, 0.1099], ["Rh", "8f", 0, 0.2862, 0.5888], ["Ga", "4c", 0, 0.8395, 0.25], ["Ga", "8f", 0, 0.1183, 0.0394]], "relaxed_in": "r²SCAN", "starting_structure": "a guess, made by putting other elements into a structure that a learned potential had relaxed, and scaling its cell"}, "values": {"unscreened_plasma_energy_of_free_electrons_eV": 2.88, "least_unscreened_plasma_energy_over_polarisations_eV": 1.98, "polarisation_of_plasmon_and_onset": "along a", "lowest_plasmon_eV": 14.05, "interband_onset_eV": null, "reflectance_percent": {"450 nm": 46, "550 nm": 51, "633 nm": 54, "650 nm": 54}, "permittivity_at_633_nm": {"ε1": -2.7, "ε2": 17}, "interband_ε2": {"0.5 eV": 65, "0.75 eV": 44, "1 eV": 32, "1.25 eV": 26, "1.5 eV": 22, "2 eV": 16, "3 eV": 10, "5 eV": 6.6}, "plasmonic_quality_−ε1/ε2_at_633_nm": 0.16, "colour_CIELAB": {"L*": 77, "a*": 2, "b*": 5, "C*": 6}, "sunlight_absorbed_by_an_opaque_piece_percent": 44, "daylight_through_a_10_nm_film_percent": 31, "width_of_hyperbolic_range_eV": 0.0, "absorption_of_a_small_sphere_in_water_um2_per_um3": {"400 to 700 nm": 20, "700 to 1350 nm": 6.1}, "mean_interband_ε2_from_800_to_2500_nm": 36}, "ground_state": {"method": "r²SCAN", "program": "dft", "energy_above_hull_meV_per_atom": 25, "magnetic_order": "none"}, "notes_on_the_results": {"notes": ["The free electrons' plasma energy is 2.88 eV (3.8 along a, 2.5 along b and 2.0 along c). The plasmon is given for light polarised along a, where the crystal conducts best. That polarisation's ε₁ first rises through zero at 4.11 eV, but with an ε₂ of 5.5 that is too damped to count as a plasmon. The lowest zero that is sharp, or has little loss, is the plasmon at 14.05 eV.", "For light polarised along a, the ε₂ of the transitions between bands is already over 1 at 0.3 eV, the lowest energy that is looked at, so no onset is given. A clear window, in which it stays under 1 just above the plasmon, is looked for only where the plasmon lies under 5 eV.", "At 633 nm, depending on the polarisation, it reflects 56% along a, 48% along b and 56% along c, a contrast of 8 points.", "The absorption of a small sphere of it in water has no strong, clear peak between 0.5 and 5 eV, but rises to 59 μm² per μm³ by 5 eV. The sphere's plasmon needs ε₁ near −3.5 and a small ε₂.", "From 5.51 eV to 7.07 eV, ε₁ is negative for one polarisation and positive for another, and that is the widest of several such stretches. But to count as hyperbolic it has to be larger in size than ε₂ in both, and no such range is 0.05 eV wide. Within that stretch it comes nearest at 6.68 eV, where ε is −1.5 + 6.3i along a, 0.62 + 5.8i along b and −0.02 + 5.2i along c."]}, "run_times": {"this_property": ["r²SCAN single point with independent-particle optics (16 atoms, 192 k-points, 252 bands, k·p interpolation between the k-points): 45 s on 16 vCPUs (AMD EPYC)."]}}